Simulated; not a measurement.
{"formula": "La5Sn2O12", "space_group": "C2/m", "property": "electric field gradients and quadrupole couplings", "method": {"name": "r²SCAN", "program": "dft", "known_error": "In our tests on 74 crystals, none a known magnet or with a U, 83 quadrupole couplings lay typically 10% from the measured ones, but small ones can be far off, and in four salts with nearly degenerate d orbitals Fe's Mössbauer splittings were mostly 1.6 to 3 times too large."}, "notes": ["The gradients are for atoms at rest. Vzz is the tensor's principal value of largest size. A coupling is the size of eQVzz/h, for the isotope's tabulated quadrupole moment Q (Stone, IAEA, INDC(NDS)-0833, 2021). A site's number counts its element's sites in the structure's order.", "Spin–orbit coupling is left out, which can move the gradients at and beside Sn. In our tests it moved some heavy elements' by next to nothing, and Bi's in Bi₂Se₃ by over half.", "The gradients are those of the magnetic state, whose order, uneven filling of the orbitals or slight distortion can give a site a gradient or an asymmetry that the structure's symmetry forbids. Where it makes a site's atoms differ, the largest is given. An NQR line leaves out the hyperfine field of that order, which would split it.", "The remaining notes are on the crystal's structure and ground state.", "Without a U, r²SCAN can turn an insulating oxide or halide with moments into a metal.", "r²SCAN can give a metal moments that are too large, or that the real one lacks, and can choose the wrong order."], "caution": "Some of these results are doubtful; see the notes after them.", "structure": {"cell": {"a": 13.099, "b": 6.216, "c": 7.751, "beta": 107.09}, "sites": [["La", "2a", 0, 0, 0], ["La", "4i", 0.3027, 0, 0.6605], ["La", "4i", 0.3055, 0, 0.1428], ["Sn", "4h", 0, 0.2431, 0.5], ["O", "4i", -0.0001, 0, 0.682], ["O", "4i", 0.4986, 0, 0.6788], ["O", "8j", 0.1556, 0.2482, 0.0757], ["O", "8j", 0.1632, 0.2655, 0.5834]], "relaxed_in": "r²SCAN", "starting_structure": "a calculated one from the Alexandria database"}, "values": {"sites": {"La1": {"Vzz_1e21_V_per_m2": 12.9, "asymmetry": 0.94, "Vzz_axis": "along b", "isotope": "139La", "quadrupole_coupling_size_MHz": 64.2, "highest_NQR_line_MHz": 12.5}, "La2": {"Vzz_1e21_V_per_m2": -1.81, "asymmetry": 0.5, "Vzz_axis": "along b", "isotope": "139La", "quadrupole_coupling_size_MHz": 9.0, "highest_NQR_line_MHz": 1.88}, "La3": {"Vzz_1e21_V_per_m2": -3.6, "asymmetry": 0.39, "Vzz_axis": "at 87° to its shortest bond (to O)", "isotope": "139La", "quadrupole_coupling_size_MHz": 17.9, "highest_NQR_line_MHz": 3.79}, "Sn": {"Vzz_1e21_V_per_m2": 6.11, "asymmetry": 0.69}, "O1": {"Vzz_1e21_V_per_m2": -6.23, "asymmetry": 0.51, "isotope": "17O", "quadrupole_coupling_size_MHz": 3.86, "highest_NQR_line_MHz": 1.11}, "O2": {"Vzz_1e21_V_per_m2": 4.42, "asymmetry": 0.72, "isotope": "17O", "quadrupole_coupling_size_MHz": 2.74, "highest_NQR_line_MHz": 0.758}, "O3": {"Vzz_1e21_V_per_m2": 2.47, "asymmetry": 0.37, "isotope": "17O", "quadrupole_coupling_size_MHz": 1.53, "highest_NQR_line_MHz": 0.447}, "O4": {"Vzz_1e21_V_per_m2": 4.91, "asymmetry": 0.06, "isotope": "17O", "quadrupole_coupling_size_MHz": 3.04, "highest_NQR_line_MHz": 0.911}}}, "ground_state": {"method": "r²SCAN", "program": "dft", "energy_above_hull_meV_per_atom": 64, "magnetic_order": "ferromagnetic"}, "notes_on_the_results": {"notes": ["At Sn, O1, O2, O3 and O4, a coarser mesh of k-points may change the gradient by up to a quarter, or by 0.04 × 10²¹ V/m² where it is small.", "Where the asymmetry is near 1, Vzz's sign and axis say little."]}, "run_times": {"this_property": ["r²SCAN single point with electric field gradients, 2 runs (19 atoms, spin-polarised): 68 s (300 k-points) and 2.3 min (672 k-points) on 16 vCPUs (AMD EPYC)."]}}